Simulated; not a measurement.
{"material": "amorphous SiO₂/largely crystalline HfO₂ with an oxide layer of 75% B and 25% P", "family": "dipole layers between amorphous silica and largely crystalline hafnia", "design": {"dopant": "P", "codopant": "B", "share": 75}, "added_cations_1e14_per_cm2": {"B": 5.44, "P": 1.81}, "method": "Learned potentials made this structure. NEP89 quenched the two films, and PET-MAD relaxed them, and then, with every mass set to 25 u, melted the middle of the stack at 5000 K, held it at 3200 K for 4.5 ps, cooled it to 1400 K in 9 ps and then to 100 K, and relaxed it. r²SCAN at 500 eV (PAW, Γ point, dipole correction) then relaxed it for up to 12 steps, towards 0.12 eV/Å. Atoms tagged 0 stayed where the potentials put them, and those tagged 2 moved as one body. The undoped stacks' and crystalline oxides' values were calculated beforehand in the DFT code, with the same PAW files. A threshold shift is the vacuum step of a blank, which is the same stack with a layer of HfO₂, less this stack's. In trials with P alone, no chain of bonds joined the silica to the hafnia in 3 of 16 cells. The shift of such a cell is that of two separate faces with the oxide between them, and not of a bonded gate stack.", "check_against_measurements": "This method missed its check: for six elements, differences between mean shifts were 0.32 V off, where 0.25 was allowed and predicting no change gives 0.44. That supports a large change's direction, and not its size. The other quantities are unchecked. No measured shift was compared for B. No measured shift was compared for P.", "limits": "There is no silicon channel, gate metal or fixed charge, and the layer was put at the interface by hand. The potentials have no explicit long-range electrostatics. PET-MAD's energies favour large dipoles more than r²SCAN's do, so it probably exaggerates differences between layers. The slab's free faces can set its gap. The melt's height is fixed by an assumed volume for each oxide, which the added thickness mostly repeats.", "note": "This is one small glass. Its step scatters from glass to glass by 0.6 to 1.2 V, depending on the layer, so only the mean of many is a prediction. A state's shares are as the DFT code divides it among the atoms, and another division would give other shares.", "zero_of_the_shifts": "The blank only adds HfO₂ to HfO₂, which should shift nothing, yet its vacuum step lies 0.26 ± 0.05 V from that of the stack with no layer, for an unknown cause. So the zero of these shifts is unsure by about that much, and those from the blank were mostly more negative than the measured ones.", "threshold_shift_of_all_cells_V": {"mean": -0.31, "standard_error": 0.099, "cells": 124, "mean_from_the_stack_with_no_layer": -0.061}, "r2SCAN": {"vacuum_step_hafnia_less_silica_eV": -1.091, "slab_gap_eV": 4.272, "highest_filled_state_shares": {"Si": 0.0, "O": 0.95, "Hf": 0.04, "B": 0.0, "P": 0.0}, "lowest_empty_state_shares": {"Si": 0.0, "O": 0.44, "Hf": 0.55, "B": 0.01, "P": 0.0}, "threshold_shift_V": -0.15, "largest_force_left_eV_per_angstrom": 0.077, "dopants": {"B": {"effective_coordination_number": 2.92, "oxygen_bond_angstrom": 1.366, "share_of_its_oxygens_on_Si": 0.5, "share_of_its_oxygens_on_Hf": 0.38}, "P": {"effective_coordination_number": 3.84, "oxygen_bond_angstrom": 1.537, "share_of_its_oxygens_on_Si": 0.62, "share_of_its_oxygens_on_Hf": 0.0}}, "Si_O_Si_bridges": 39, "oxygens_on_one_Si": 18, "O_O_bonds": 0}, "structure_from_the_learned_potentials": {"cell_angstrom": [10.5, 10.5, 29.0], "elements": "Si Si O O O O Si Si O Si Si Si O O Si O O O O O Si Si Si O Si Si O O Si Si O Si O O O O O Si Si O O O O O O O O O O O Si O Si O O O Si O O O Si O O O O O O O O Si Si O O O O O Hf Hf Hf O O O Hf O O O O O Hf O Hf O Hf O O O O Hf O O Hf O Hf Hf Hf O O Hf Hf O Hf O O O O O Hf O O O O O Hf Hf Hf O Hf O Hf O O O O O O Hf O O O O O Hf O Hf B O B O O B O P O O P O B O O O O O O O B B", "tags": "1110111010001000001010101001111100010000111001100100101001011110011001011121111112121222212121211222122211121122221211122121211222111122222211211111111111111111111111", "positions_angstrom": [[1.547, 2.074, 11.87], [8.24, 0.935, 9.249], [1.828, 5.64, 9.535], [2.651, 1.291, 7.27], [4.551, 8.131, 10.411], [6.122, 8.788, 12.638], [4.063, 5.758, 12.247], [8.625, 1.405, 6.16], [9.017, 5.064, 13.109], [2.862, 2.906, 7.2], [1.826, 6.92, 8.553], [10.411, 3.842, 6.11], [4.166, 4.992, 13.662], [6.499, 3.457, 7.433], [7.624, 4.631, 7.477], [4.256, 3.054, 6.278], [7.015, 5.874, 6.654], [8.949, 10.359, 5.738], [5.503, 6.45, 11.983], [7.37, 8.236, 5.612], [5.772, 9.575, 14.022], [3.783, 0.12, 7.307], [2.625, 4.324, 9.997], [3.461, 9.398, 6.276], [5.878, 7.888, 11.314], [7.291, 8.768, 8.818], [8.755, 1.414, 7.803], [7.991, 2.355, 9.98], [10.461, 6.866, 15.593], [8.095, 3.936, 10.317], [0.784, 7.283, 16.877], [5.187, 4.519, 14.798], [2.096, 7.242, 5.407], [6.136, 8.044, 7.928], [7.091, 1.838, 5.674], [4.487, 3.224, 15.486], [9.135, 4.276, 7.023], [0.604, 6.722, 5.894], [6.324, 7.329, 6.464], [3.176, 3.6, 8.658], [2.758, 6.756, 12.499], [0.59, 2.369, 13.168], [5.142, 1.119, 11.179], [7.843, 4.937, 9.041], [9.776, 2.42, 5.528], [7.16, 8.02, 10.292], [1.946, 8.24, 9.562], [1.421, 3.504, 6.693], [3.222, 7.095, 7.73], [9.356, 0.096, 10.076], [3.409, 7.758, 6.251], [8.639, 8.682, 7.859], [7.8, 3.949, 13.133], [4.869, 7.239, 5.743], [3.812, 4.784, 10.993], [10.0, 7.893, 5.629], [8.78, 8.806, 6.21], [0.844, 0.893, 11.019], [7.026, 10.352, 9.066], [7.152, 4.042, 11.643], [9.733, 1.537, 13.558], [0.546, 5.779, 12.05], [1.708, 3.317, 10.872], [5.224, 0.85, 7.083], [3.758, 9.966, 8.768], [9.479, 0.412, 12.423], [9.981, 0.779, 15.03], [0.204, 5.249, 5.274], [0.657, 6.54, 7.511], [3.301, 9.069, 10.012], [5.748, 2.313, 6.561], [9.358, 8.03, 15.29], [9.556, 4.772, 18.244], [4.845, 0.255, 18.138], [7.903, 2.582, 23.721], [8.659, 1.144, 19.419], [6.927, 0.702, 18.777], [4.892, 4.083, 19.453], [3.858, 7.741, 19.858], [9.215, 7.522, 19.009], [3.673, 3.89, 17.668], [2.654, 6.086, 23.715], [7.192, 7.884, 18.885], [10.345, 2.585, 23.664], [2.335, 2.572, 16.354], [7.905, 6.08, 23.716], [2.647, 9.586, 23.719], [10.299, 7.837, 21.707], [9.05, 7.834, 23.294], [8.296, 3.778, 16.507], [6.463, 9.582, 22.194], [0.799, 2.639, 20.146], [9.051, 0.831, 23.296], [2.705, 8.253, 18.276], [7.576, 4.328, 21.904], [7.577, 9.557, 17.544], [10.428, 9.984, 17.485], [3.797, 0.833, 23.294], [5.049, 0.832, 21.709], [7.578, 0.829, 21.908], [1.099, 0.811, 16.452], [5.05, 7.831, 21.707], [3.797, 7.835, 23.291], [3.8, 4.334, 23.296], [0.036, 0.859, 19.47], [5.976, 2.282, 19.9], [2.235, 1.022, 18.596], [1.214, 6.087, 22.188], [8.66, 9.737, 15.881], [0.795, 9.574, 20.052], [6.463, 6.081, 22.193], [7.577, 7.833, 21.906], [5.049, 4.332, 21.711], [10.301, 0.833, 21.708], [7.16, 6.568, 17.307], [10.346, 6.086, 23.661], [1.878, 3.012, 18.5], [5.065, 8.852, 15.3], [0.853, 6.32, 19.922], [2.327, 7.837, 21.9], [2.328, 0.836, 21.902], [7.256, 6.122, 20.063], [6.462, 2.579, 22.194], [4.099, 9.232, 17.002], [1.211, 9.586, 22.189], [2.596, 10.122, 16.131], [3.944, 0.852, 19.858], [10.341, 9.586, 23.663], [1.214, 2.585, 22.191], [2.652, 2.586, 23.72], [6.36, 4.321, 17.754], [5.443, 5.638, 15.952], [3.993, 5.765, 19.785], [3.398, 2.86, 19.947], [5.088, 9.582, 23.661], [9.05, 4.33, 23.291], [5.094, 2.582, 23.668], [5.096, 6.086, 23.667], [7.899, 9.582, 23.727], [2.328, 4.335, 21.904], [6.656, 9.546, 20.048], [9.372, 5.709, 19.912], [10.3, 4.331, 21.706], [0.687, 8.069, 18.679], [9.858, 5.088, 12.023], [6.632, 4.187, 14.196], [3.54, 3.215, 16.45], [9.782, 5.426, 15.91], [5.193, 7.984, 18.415], [10.072, 0.419, 11.181], [2.991, 1.654, 12.494], [4.092, 0.608, 12.052], [1.016, 6.617, 14.346], [4.598, 0.129, 13.469], [1.223, 6.978, 12.826], [8.477, 2.536, 13.567], [7.219, 3.296, 17.181], [0.207, 2.145, 17.718], [9.573, 4.391, 10.878], [0.74, 8.303, 12.46], [6.925, 2.012, 17.235], [3.523, 9.599, 20.472], [3.172, 9.985, 11.39], [7.188, 10.133, 14.624], [9.217, 4.704, 16.901], [6.345, 5.594, 16.977]]}, "structure_after_r2SCAN": {"cell_angstrom": [10.5, 10.5, 29.0], "elements": "Si Si O O O O Si Si O Si Si Si O O Si O O O O O Si Si Si O Si Si O O Si Si O Si O O O O O Si Si O O O O O O O O O O O Si O Si O O O Si O O O Si O O O O O O O O Si Si O O O O O Hf Hf Hf O O O Hf O O O O O Hf O Hf O Hf O O O O Hf O O Hf O Hf Hf Hf O O Hf Hf O Hf O O O O O Hf O O O O O Hf Hf Hf O Hf O Hf O O O O O O Hf O O O O O Hf O Hf B O B O O B O P O O P O B O O O O O O O B B", "tags": "1110111010001000001010101001111100010000111001100100101001011110011001011121111112121222212121211222122211121122221211122121211222111122222211211111111111111111111111", "positions_angstrom": [[1.511, 2.137, 11.838], [8.241, 0.926, 9.238], [1.805, 5.637, 9.511], [2.651, 1.291, 7.27], [4.568, 8.13, 10.353], [6.146, 8.892, 12.513], [4.016, 5.857, 12.143], [8.625, 1.405, 6.16], [8.952, 5.215, 12.993], [2.862, 2.906, 7.2], [1.826, 6.92, 8.553], [10.411, 3.842, 6.11], [4.014, 5.093, 13.555], [6.499, 3.457, 7.433], [7.624, 4.631, 7.477], [4.256, 3.054, 6.278], [7.015, 5.874, 6.654], [8.949, 10.359, 5.738], [5.487, 6.516, 11.993], [7.37, 8.236, 5.612], [5.837, 9.736, 13.861], [3.783, 0.12, 7.307], [2.636, 4.351, 9.97], [3.461, 9.398, 6.276], [5.892, 7.913, 11.264], [7.291, 8.768, 8.818], [8.755, 1.414, 7.803], [7.992, 2.335, 9.988], [10.457, 6.95, 15.4], [8.087, 3.918, 10.288], [0.767, 7.361, 16.693], [5.104, 4.691, 14.65], [2.096, 7.242, 5.407], [6.136, 8.044, 7.928], [7.091, 1.838, 5.674], [4.479, 3.365, 15.339], [9.135, 4.276, 7.023], [0.604, 6.722, 5.894], [6.324, 7.329, 6.464], [3.176, 3.6, 8.658], [2.71, 6.87, 12.288], [0.52, 2.481, 13.089], [4.943, 1.339, 10.934], [7.843, 4.937, 9.041], [9.776, 2.42, 5.528], [7.192, 7.998, 10.268], [1.952, 8.237, 9.563], [1.421, 3.504, 6.693], [3.222, 7.095, 7.73], [9.397, 0.087, 9.999], [3.409, 7.758, 6.251], [8.639, 8.682, 7.859], [7.742, 4.095, 13.05], [4.869, 7.239, 5.743], [3.849, 4.86, 10.9], [10.0, 7.893, 5.629], [8.78, 8.806, 6.21], [0.842, 0.944, 10.979], [7.026, 10.352, 9.066], [7.1, 4.107, 11.56], [9.644, 1.672, 13.448], [0.486, 5.884, 11.909], [1.721, 3.385, 10.872], [5.224, 0.85, 7.083], [3.758, 9.966, 8.768], [9.398, 0.559, 12.306], [9.923, 0.891, 14.878], [0.204, 5.249, 5.274], [0.657, 6.54, 7.511], [3.306, 9.072, 10.005], [5.748, 2.313, 6.561], [9.347, 8.101, 15.098], [9.518, 4.929, 18.017], [4.725, 0.465, 17.87], [7.789, 2.836, 23.424], [8.55, 1.432, 19.09], [6.814, 0.953, 18.486], [4.757, 4.313, 19.183], [3.752, 7.976, 19.593], [9.126, 7.715, 18.709], [3.522, 4.146, 17.4], [2.539, 6.341, 23.418], [7.115, 8.133, 18.634], [10.231, 2.839, 23.367], [2.259, 2.767, 16.064], [7.791, 6.335, 23.419], [2.532, 9.84, 23.422], [10.184, 8.092, 21.41], [8.935, 8.088, 22.997], [8.193, 3.986, 16.299], [6.348, 9.836, 21.897], [0.68, 2.885, 19.85], [8.936, 1.085, 22.999], [2.606, 8.518, 18.033], [7.462, 4.583, 21.608], [7.526, 9.78, 17.313], [10.376, 10.122, 17.224], [3.683, 1.087, 22.997], [4.935, 1.086, 21.412], [7.464, 1.084, 21.611], [1.099, 0.997, 16.224], [4.935, 8.085, 21.41], [3.683, 8.089, 22.994], [3.685, 4.588, 22.999], [-0.081, 1.102, 19.194], [5.867, 2.539, 19.619], [2.095, 1.248, 18.289], [1.099, 6.341, 21.891], [8.702, 9.829, 15.704], [0.69, 9.825, 19.78], [6.349, 6.335, 21.896], [7.463, 8.087, 21.609], [4.935, 4.586, 21.414], [10.186, 1.087, 21.411], [7.091, 6.811, 17.043], [10.232, 6.34, 23.364], [1.721, 3.282, 18.206], [5.08, 9.037, 15.111], [0.748, 6.549, 19.666], [2.213, 8.091, 21.603], [2.214, 1.09, 21.606], [7.168, 6.365, 19.791], [6.348, 2.833, 21.897], [4.037, 9.421, 16.756], [1.096, 9.841, 21.892], [2.552, 10.292, 15.833], [3.798, 1.076, 19.57], [10.227, 9.841, 23.366], [1.1, 2.839, 21.894], [2.538, 2.84, 23.423], [6.255, 4.577, 17.515], [5.324, 5.878, 15.74], [3.885, 6.006, 19.525], [3.255, 3.089, 19.646], [4.974, 9.836, 23.365], [8.936, 4.584, 22.994], [4.98, 2.836, 23.371], [4.981, 6.34, 23.37], [7.784, 9.836, 23.43], [2.214, 4.589, 21.608], [6.553, 9.803, 19.763], [9.278, 5.92, 19.647], [10.186, 4.585, 21.409], [0.583, 8.31, 18.416], [9.821, 5.158, 11.935], [6.56, 4.396, 14.069], [3.455, 3.411, 16.217], [9.824, 5.483, 15.68], [5.112, 8.187, 18.174], [10.066, 0.474, 11.111], [2.92, 1.667, 12.489], [4.062, 0.731, 11.927], [1.039, 6.737, 14.169], [4.749, 0.348, 13.284], [1.183, 7.09, 12.648], [8.408, 2.686, 13.503], [7.085, 3.536, 16.942], [0.103, 2.349, 17.423], [9.569, 4.343, 10.861], [0.691, 8.413, 12.288], [6.741, 2.265, 16.962], [3.416, 9.84, 20.226], [3.216, 9.995, 11.382], [7.253, 10.278, 14.436], [9.18, 4.835, 16.678], [6.254, 5.847, 16.742]]}, "run_times": ["melt and quench of 2 cells with the learned potential PET-MAD, 64 runs (166 atoms): 1,981 to 5,864 s each on 4 vCPUs (AMD EPYC, Intel Xeon).", "r²SCAN relaxation, 127 runs (166 atoms): 99 to 917 s each on 16 vCPUs (AMD EPYC, Intel Xeon).", "HSE06 single point, 4 runs (166 atoms): 399 to 1,049 s each on 16 vCPUs (AMD EPYC, Intel Xeon)."]}